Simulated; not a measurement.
{"formula": "GaF3", "space_group": "R-3c", "property": "point defect", "of": {"defect": "O on F's site"}, "method": {"name": "HSE06 supercell at one k-point, with the atoms held where r²SCAN left them after a search in PBEsol, and corrected for its size", "program": "VASP 6.6.1, with our DFT code for the band gap and the permittivities, and pydefect 0.10.1 for the correction"}, "notes": ["Charges from +1 to −1 were calculated, in a supercell of 64 atoms whose images lie 9.9 Å apart. There, at one mean-value k-point, away from Γ, VASP relaxed eleven defect structures with PBEsol, and then, with r²SCAN, the best at each charge that the defect held. A relaxation stops, often at its first step in the second functional, once it is predicted to gain under 4 meV more in the first or 8 meV in the second, and that gain is counted. One that runs out of steps may have up to 50 meV left. The size correction (after Kumagai and Oba) uses a static permittivity of 5.8 to 6.6 by axis.", "Each charge's spin was chosen at a k-point that splits degenerate levels, and in PBEsol unless another came close there, so a higher one may be the true one. Only the nearest neighbours are listed, so longer bonds may be left out.", "The remaining notes are on the crystal's structure and ground state.", "The gap of a halide in r²SCAN is typically 25 to 35% too narrow, by our tests."], "caution": "Some of these results are doubtful; see the notes after them.", "structure": {"cell": {"a": 4.936, "c": 13.1}, "sites": [["Ga", "6b", 0, 0, 0], ["F", "18e", 0.3805, 0, 0.25]], "relaxed_in": "r²SCAN", "starting_structure": "a measured one from the Crystallography Open Database"}, "values": {"host_band_gap_eV": 7.75, "stable_charges": [1, 0, -1], "transition_levels": [{"charges": "+1/0", "above_valence_band_eV": 2.0, "below_conduction_band_eV": 5.74}, {"charges": "0/-1", "above_valence_band_eV": 4.74, "below_conduction_band_eV": 3.01}]}, "ground_state": {"method": "r²SCAN", "program": "our DFT code", "energy_above_hull_meV_per_atom": 0, "magnetic_order": "none"}, "notes_on_the_results": {"notes": ["VASP then ran HSE06 on three of the defect's structures and on the perfect cell, with the atoms held. Those are the states that were stable in r²SCAN or might become so, and the hybrid hasn't tested any other charge. The valence-band top is the perfect cell's highest level, moved by r²SCAN's step from its k-point to the true top, and the gap of 7.7 eV is HSE06's by our DFT code.", "As the Fermi level rises through the gap, the defect's charge goes from +1 to 0, then −1. (+1/0) lies 2.00 eV above the valence-band top and 5.74 eV below the conduction-band bottom. (0/−1) lies 4.74 eV above the valence-band top and 3.01 eV below the conduction-band bottom.", "Counting from the valence-band top, the study from r²SCAN's energies, in the same gap, has (+1/0) at 1.98 eV; (0/−1) at 4.74 eV.", "At a charge of −1, it has 2 Ga at 1.77 Å, where F had 2 Ga at 1.89 Å. At a charge of 0, with one unpaired electron and 92% of the atoms' spin on one O, it has 2 Ga at 1.93 Å, where F had 2 Ga at 1.89 Å. At a charge of +1, with two unpaired electrons and 89% of the atoms' spin on one O, it has 2 Ga at 2.11 Å and 3 F at 2.49 to 2.57 Å, where F had 2 Ga at 1.89 Å and 3 F at 2.67 Å.", "HSE06 often makes so wide a gap too narrow, by a few tenths of an eV or, in the widest, by over 2 eV, so levels may lie further from one edge or both than is given, and one just inside the true gap may be missed."], "on_the_method": {"known_error": "Only two deep acceptors' levels were checked, which were 0.06 and 0.13 eV deeper than measured."}}, "run_times": {"this_property": ["Our DFT code, r²SCAN single point (8 atoms, 100 k-points): 3 s on 4 vCPUs (AMD EPYC 9R45).", "Our DFT code, HSE06 single point with band energies (8 atoms, 4×4×4 k-mesh, bands at 2 k-points): 14 s on 16 vCPUs (Intel Xeon).", "Our DFT code, r²SCAN single point with band energies (8 atoms, 6×6×6 k-mesh, bands at 4 k-points): 5 s on 4 vCPUs (Intel Xeon).", "Our DFT code, r²SCAN DFPT Γ-point phonons, permittivity and Born charges with their ground state (8 atoms, 100 k-points, further k-points of its own for the field's response): 25 s on 4 vCPUs (AMD EPYC).", "pydefect, finite-size charge corrections, 12 runs: 2 to 3 s each on 4 vCPUs, summing to 28 s.", "Its runs, timed or not, include those on the perfect crystal, and the semilocal search for the defect's structures."]}}